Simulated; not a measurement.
{"formula": "PdAg5", "space_group": "Immm", "property": "electric field gradients and quadrupole couplings", "method": {"name": "r²SCAN", "program": "dft", "known_error": "In our tests on 74 crystals, 83 quadrupole couplings of various elements lay typically 10% from the measured ones, and within 25% four times in five, though small ones can be far off."}, "caution": "Some of these results are doubtful; see the notes after them.", "values": {"sites": null}, "structure": {"cell": {"a": 4.625, "b": 5.536, "c": 8.043}, "sites": [["Pd", "2a", 0, 0, 0], ["Ag", "2d", 0.5, 0, 0.5], ["Ag", "8l", 0, 0.2518, 0.3336]], "relaxed_in": "r²SCAN", "starting_structure": "a calculated one from the Alexandria database"}, "ground_state": {"method": "r²SCAN", "program": "dft", "energy_above_hull_meV_per_atom": 80, "magnetic_order": "none"}, "notes_on_the_results": {"notes": ["The gradients are for atoms at rest. Vzz is the tensor's principal value of largest size, in 10²¹ V/m², and η its asymmetry. C_Q is the size of eQVzz/h, for ¹⁰⁵Pd, which has spin 5/2 and Q = +660 mb (Stone, IAEA, INDC(NDS)-0833, 2021). A site's number counts its element's sites in the structure's order. None is given as a value, since a gradient at Pd didn't settle.", "The gradient at Pd didn't settle, since its Vzz of about −0.80 changes by 0.28 on a coarser mesh of k-points.", "Vzz at other sites: Ag1 −4.80, Ag2 +2.87.", "At another element's site that isn't called unsure, a coarser mesh of k-points may change the gradient by up to a quarter, or by 0.04 × 10²¹ V/m² where it is small.", "The remaining notes are on the crystal's structure and ground state.", "The crystal lies 80 meV per atom above another structure of this formula, one from Alexandria in space group Cmmm."]}, "run_times": {"this_property": ["r²SCAN single point with electric field gradients (6 atoms, 3,888 k-points): 15 s on 16 vCPUs (Intel Xeon).", "r²SCAN single point with electric field gradients (6 atoms, 1,728 k-points): 20 s on 4 vCPUs (AMD EPYC).", "Together these used 5.3 vCPU-minutes."]}}